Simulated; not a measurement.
{"formula": "Sc3HfCu2", "space_group": "P4/mmm", "property": "plasma frequency and Fermi velocity", "method": {"name": "r²SCAN", "program": "The DFT code and BoltzTraP2 26.3.1", "known_error": "In our tests on 28 metals, its plasma frequencies missed the measured ones by 13% in the median and were mostly too high, most of all in the magnets Fe and FeSn, at 1.7 and 2.6 times the measured."}, "notes": ["BoltzTraP2 interpolated the bands from 1507 irreducible k-points. The sums over the Fermi surface are at 300 K, without spin–orbit coupling. The plasma frequency is Drude's, unscreened. All electrons are taken to have one mean free path λ, which isn't calculated. Correlations that make electrons heavier are left out.", "These are the figures of the magnetic order that is given, and can change much with that order."], "caution": "The crystal's structure or ground state is in some doubt; see the notes after the results.", "values": {"plasma_frequency_eV": 3.23, "rms_fermi_velocity_1e5_m_per_s": 3.14, "resistivity_times_mean_free_path_1e-16_ohm_m2": 16.3, "lowest_plasma_frequency_eV": 2.3, "highest_plasma_frequency_eV": 3.61, "resistivity_times_mean_free_path_along_best_axis_1e-16_ohm_m2": 13.5, "resistivity_times_mean_free_path_along_worst_axis_1e-16_ohm_m2": 28.2}, "structure": {"cell": {"a": 3.213, "c": 11.052}, "sites": [["Sc", "1a", 0, 0, 0], ["Sc", "2g", 0, 0, 0.2966], ["Hf", "1d", 0.5, 0.5, 0.5], ["Cu", "2h", 0.5, 0.5, 0.1465]], "relaxed_in": "r²SCAN", "starting_structure": "a calculated one from the Alexandria database"}, "ground_state": {"method": "r²SCAN", "program": "dft", "energy_above_hull_meV_per_atom": 46, "magnetic_order": "antiferromagnetic", "kind_of_order_is_decided_in_this_method": false}, "notes_on_the_results": {"notes": ["The plasma frequency is 3.61 eV in the ab plane and 2.30 along c, with a root mean square of 3.23. On their own k-mesh, these sums have 0.77 states per eV and atom at the Fermi level.", "The resistivity times λ is 13.5 × 10⁻¹⁶ Ω m² in the ab plane and 28.2 along c, with a harmonic mean of 16.3.", "The remaining notes are on the crystal's structure and ground state.", "The magnetic order is undecided, since the lowest states are too close to rank with confidence. DFT often gives a metal weak moments that the real one lacks, so this one's may not be real."]}, "run_times": {"this_property": ["r²SCAN single point with band energies, 12 runs (12 atoms, 384 k-points, spin-polarised): from 27 s (bands at 42 k-points) to 76 s (bands at 320 k-points) on 16 vCPUs (AMD EPYC), summing to 10 min.", "BoltzTraP2, band interpolation and Boltzmann transport, 5 runs (12 atoms, 20 bands): from 3 s (105 irreducible k-points) to 19 s (1,507 irreducible k-points) on 4 vCPUs (AMD EPYC), summing to 36 s.", "Together these used 2.7 vCPU-hours."]}}